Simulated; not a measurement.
{"formula": "CaNi2In2", "space_group": "C2/m", "property": "optical response and colour of a metal", "method": {"name": "r²SCAN", "program": "dft", "known_error": "In our tests on 21 metals, its reflectance near 633 nm missed the measured one by 4 percentage points in the median, but by 19 to 28 in copper, TiN and AuAl₂, and in an earlier test by 38 in VN."}, "notes": ["The spectrum is that of independent particles, without local fields or spin–orbit coupling. The free electrons' damping isn't calculated, but taken as 0.1 eV. The transitions between bands are smeared by 0.1 eV, and their lifetimes, which would smooth peaks and dips, are left out.", "A reflectance is a flat surface's at normal incidence, and the colour is that of its mirror reflection in daylight. They and ε are means over polarisations. The film is free-standing and has that mean ε, and the sunlight is AM1.5G. The sphere is far smaller than the wavelength, and a value for a range is a mean over photon energy.", "The lowest plasmon is taken as the first energy at which ε₁ rises through zero with an ε₂ under 2, or under 5 if that zero is sharp. The strongest peak of energy loss can lie far higher. Over 8 eV ε₁ often grazes zero, so the plasmon can be many eV wide, and another zero could have counted. Its energy hasn't been tested against measurement."], "values": {"unscreened_plasma_energy_of_free_electrons_eV": 4.3, "least_unscreened_plasma_energy_over_polarisations_eV": 3.22, "polarisation_of_plasmon_and_onset": "in the direction in which the crystal conducts best", "lowest_plasmon_eV": 11.76, "interband_onset_eV": null, "reflectance_percent": {"450 nm": 49, "550 nm": 57, "633 nm": 63, "650 nm": 64}, "permittivity_at_633_nm": {"ε1": -8.8, "ε2": 13}, "interband_ε2": {"0.5 eV": 62, "0.75 eV": 55, "1 eV": 41, "1.25 eV": 27, "1.5 eV": 20, "2 eV": 13, "3 eV": 9.4, "5 eV": 5.8}, "plasmonic_quality_−ε1/ε2_at_633_nm": 0.65, "colour_CIELAB": {"L*": 80, "a*": 2, "b*": 8, "C*": 8}, "sunlight_absorbed_by_an_opaque_piece_percent": 36, "daylight_through_a_10_nm_film_percent": 36, "width_of_hyperbolic_range_eV": 0.0, "absorption_of_a_small_sphere_in_water_um2_per_um3": {"400 to 700 nm": 24, "700 to 1350 nm": 5.3}, "mean_interband_ε2_from_800_to_2500_nm": 41}, "structure": {"cell": {"a": 10.238, "b": 4.035, "c": 4.997, "beta": 103.76}, "sites": [["Ca", "2a", 0, 0, 0], ["Ni", "4i", 0.2652, 0, 0.8824], ["In", "4i", 0.3481, 0, 0.4208]], "relaxed_in": "r²SCAN", "starting_structure": "a calculated one from the Alexandria database"}, "ground_state": {"method": "r²SCAN", "program": "dft", "energy_above_hull_meV_per_atom": 64, "magnetic_order": "none"}, "notes_on_the_results": {"notes": ["The free electrons' plasma energy is 4.30 eV (5.0 at 30° from c, 4.5 along b and 3.2 at 16° from a). The plasmon is given for light polarised in the direction in which the crystal conducts best. With the transitions between bands, the lowest plasmon lies at 11.76 eV, where that polarisation's ε₁ rises through zero and ε₂, with the free electrons' part, is 0.62.", "For light polarised in the direction in which the crystal conducts best, the ε₂ of the transitions between bands is already over 1 at 0.3 eV, the lowest energy that is looked at, so no onset is given. A clear window, in which it stays under 1 just above the plasmon, is looked for only where the plasmon lies under 5 eV.", "At 633 nm, by axis, ε is −14 + 11i at 8° from c, −8.7 + 18i along b and −3.4 + 11i nearly perpendicular to the bc plane. Depending on the polarisation, the reflectance runs from 52 to 74%, a contrast of 23 points by the unrounded values.", "The absorption of a small sphere of it in water has no strong, clear peak between 0.5 and 5 eV, but rises to 89 μm² per μm³ by 5 eV. The sphere's plasmon needs ε₁ near −3.5 and a small ε₂.", "From 2.24 eV to 2.91 eV, ε₁ is negative for one polarisation and positive for another, and that is the widest of several such stretches. But to count as hyperbolic it has to be larger in size than ε₂ in both, and no such range is 0.05 eV wide. Within that stretch it comes nearest at 2.52 eV, where ε is −5.5 + 7.4i at 7° from c and 1.9 + 11i nearly perpendicular to the bc plane."]}, "run_times": {"this_property": ["r²SCAN single point with independent-particle optics (5 atoms, 672 k-points, 336-point k-mesh for the optics, 82 bands, k·p interpolation between the k-points): 76 s on 4 vCPUs (AMD EPYC)."]}}